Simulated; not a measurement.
{"formula": "Na2CuMnO4", "space_group": "P2/m", "property": "magnetic ordering temperature, exchange couplings and magnons", "method": {"name": "r²SCAN linear response, with a classical Monte Carlo", "program": "The DFT code and UppASD 6.0.2"}, "notes": ["The spins are turned slightly, with all the electrons free to relax, and the energy is mapped on E = −Σ J e·e over pairs of unit vectors, so a positive J favours parallel spins.", "The magnons are from linear spin-wave theory without anisotropy.", "The response leaves out the U with which the crystal was relaxed.", "The Curie–Weiss temperature is much rougher than an ordering temperature, and can have the wrong sign where couplings compete.", "A coupling's neighbours are the number of such pairs that an atom of its first site has, on average.", "With the same couplings, quantum spins S would have mean-field and Curie–Weiss temperatures (S + 1)/S times as large as these classical ones.", "The remaining notes are on the crystal's structure and ground state.", "In our tests on oxides, the gap in r²SCAN with a U missed measured ones by 0.5 eV on average, and was about as often too wide as too narrow.", "r²SCAN+U can choose the wrong magnetic order, or give one to a crystal that really has none."], "caution": "Some of these results are doubtful; see the notes after them.", "structure": {"cell": {"a": 5.864, "b": 2.807, "c": 5.946, "beta": 116.46}, "sites": [["Na", "1a", 0, 0, 0], ["Na", "1f", 0, 0.5, 0.5], ["Cu", "1e", 0.5, 0.5, 0], ["Mn", "1g", 0.5, 0, 0.5], ["O", "2m", 0.3084, 0, 0.8009], ["O", "2n", 0.2731, 0.5, 0.3142]], "relaxed_in": "r²SCAN+U (U = 3 eV on Cu and 1.7 eV on Mn)", "starting_structure": "a calculated one from the Alexandria database"}, "values": {"neel_temperature_K": 71, "mean_field_temperature_K": 250, "curie_weiss_temperature_K": -227, "model_keeps_the_order": true, "magnon_bandwidth_meV": 32, "fastest_magnon_speed_km_per_s": 13, "slowest_magnon_speed_km_per_s": 1.0, "mean_spins_with_what_they_induce_μB": {"Mn": 3.97}, "chief_couplings": [{"pair": "Mn–Mn", "distance_Å": 2.81, "neighbours": 2, "spins": "opposed", "J_meV": -30.5}, {"pair": "Mn–Mn", "distance_Å": 5.61, "neighbours": 2, "spins": "parallel", "J_meV": -0.7}, {"pair": "Mn–Mn", "distance_Å": 5.86, "neighbours": 2, "spins": "parallel", "J_meV": -0.36}, {"pair": "Mn–Mn", "distance_Å": 6.57, "neighbours": 4, "spins": "parallel", "J_meV": 1.2}]}, "ground_state": {"method": "r²SCAN+U", "program": "dft", "energy_above_hull_meV_per_atom": 76, "magnetic_order": "antiferromagnetic"}, "notes_on_the_results": {"notes": ["In this calculation it is an insulator, with a gap of 0.30 eV. That is judged on a k-mesh, between whose points so narrow a gap may close.", "All of one atom's couplings add up to: Mn +64.5 meV. In such a sum each counts as positive where it favours this order. The model fades them out between 7 and 14 Å, and each sum is of the faded ones, though the chief couplings are given whole. In the model, parallel spins lie 62 meV per spin above this order, with the structure held.", "In the model this order is stable against every small turn, so no spiral, canting or other order lies lower.", "In one direction its order has next to no stiffness, since its layers or chains are hardly coupled or since couplings cancel, and a lone layer or chain of such spins never quite orders. So the Monte Carlo's figure is only an estimate: the temperature at which the order spreads across the finite sample that was simulated, or across one of its layers. Whether and where the real crystal orders would depend on its anisotropy and on quantum fluctuations, which are left out.", "The response is on a k-mesh of 180 points, with a smearing of 0.05 eV.", "For Cr, Mn, Fe and Ni, r²SCAN's couplings are usually too strong (judging by Alaei et al., arXiv:2504.15764). Classical spins order too low, which partly hides that in the temperature."]}, "run_times": {"this_property": ["r²SCAN single point (16 atoms, 96 k-points, spin-polarised, light settings): 29 s on 4 vCPUs (Intel Xeon).", "r²SCAN single point with exchange couplings (16 atoms, 180 k-points, spin-polarised): 3.2 min on 16 vCPUs (Intel Xeon).", "UppASD, classical Heisenberg Monte Carlo temperature scan with the model's ground state and spin waves (2 spins and 134 couplings per cell, supercells of some thousands of spins): 1.9 min on 2 vCPUs (AMD EPYC).", "Together these used 58 vCPU-minutes."]}}